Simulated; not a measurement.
{"formula": "Y2OS2", "space_group": "P2_1/c", "property": "pair of antisites", "of": {"defect": "O and S on each other's sites", "charge": 0}, "method": {"name": "r²SCAN supercell, relaxed in a fixed cell", "program": "dft", "known_error": "It wasn't checked against measurement; in our tests larger cells changed it by up to 0.52 eV, and may change it by more where the two atoms aren't neighbours or leave their sites."}, "notes": ["Two nearby atoms of unlike elements, from among O and S, were exchanged in a supercell of 80 atoms that repeats every 12.0 Å, and all atoms were relaxed in the fixed cell.", "Only the neutral defect was calculated, though in a crystal with a gap a charged one may cost less.", "An element's sites are numbered in the order in which the structure lists them.", "The remaining notes are on the crystal's structure and ground state.", "The gap in r²SCAN is typically 20 to 30% too narrow, by our tests."], "structure": {"cell": {"a": 8.282, "b": 6.89, "c": 6.866, "beta": 99.48}, "sites": [["Y", "4e", 0.0757, 0.1444, 0.3217], ["Y", "4e", 0.3612, 0.5541, 0.2497], ["O", "4e", 0.1166, 0.0872, 0.6494], ["S", "4e", 0.1801, 0.6335, 0.5758], ["S", "4e", 0.4241, 0.2234, 0.4694]], "relaxed_in": "r²SCAN", "starting_structure": "a measured one from the Crystallography Open Database"}, "values": {"energy_to_exchange_two_nearby_atoms_eV": 2.37}, "ground_state": {"method": "r²SCAN", "program": "dft", "energy_above_hull_meV_per_atom": 11, "magnetic_order": "none"}, "notes_on_the_results": {"notes": ["The cheapest pair is O–S2 (3.15 Å), whose exchange takes 2.37 eV.", "The mean distance to the atoms that were nearest to each site goes from 2.26 to 2.59 Å with S on O's site (4 Y, which end at 2.53 to 2.73 Å) and from 2.82 to 2.91 Å with O on S2's site (5 Y, which end at 2.17 to 4.08 Å). Those atoms are each site's nearest before the swap, and needn't be so afterwards. The distances that shorten by 0.4 Å or more, to under 3.6 Å, are 2 O–Y from 2.75 to 2.22 Å, 1 O–Y from 2.85 to 2.22 Å, 1 S–Y from 3.17 to 2.73 Å, 1 O–S from 3.49 to 2.95 Å and 1 O–S from 4.01 to 3.41 Å. In all, 1 Y and 1 O move by 0.6 to 0.8 Å.", "The crystal's gap in r²SCAN is 2.95 eV, and the swap leaves no level deep in it, and no free electrons or holes.", "A learned potential (PET-OMat) gave DFT its first guesses, and found no other low minimum by pushing the atoms around this pair, leaving aside any in which it goes back. Also relaxed: O–S1 (3.26 Å), 0.23 eV higher; O–S1 (3.30 Å), 0.38 eV higher; O–S2 (3.34 Å), 0.52 eV higher; O–S1 (3.22 Å), 0.67 eV higher; O–S1 (3.35 Å), 0.95 eV higher. The relaxation kept any symmetry that the pair has, which may be all that stops its atoms from going back."]}, "run_times": {"this_property": ["The learned potential PET-OMat, relaxations of a supercell with an antisite pair (80 atoms, 6 defect positions): 63 s on 16 vCPUs (AMD EPYC).", "r²SCAN relaxation in a fixed cell, 7 runs (80 atoms, 4 k-points): from 23 s (5 steps) to 32 s (6 steps) on 16 vCPUs (AMD EPYC), summing to 3.2 min.", "r²SCAN single point, 13 runs (80 atoms): from 26 s to 46 s (both of those: 4 k-points, spin-polarised) on 16 vCPUs (AMD EPYC), summing to 7.0 min.", "r²SCAN single point, 2 runs (20 atoms): 12 s (16 k-points) and 21 s (48 k-points) on 4 vCPUs (AMD EPYC).", "Together these used 3.1 vCPU-hours.", "Its runs, timed or not, include those on the perfect crystal."]}}